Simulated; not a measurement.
{"film": "amorphous MgSiO₃", "guest": "Sn", "charge": "+2", "method": "Plane-wave PAW DFT in our DFT code, at Γ, in fixed periodic cells with one added atom of the guest. Many starts were proposed by a learned potential, and r²SCAN found every structure here, with a cutoff of 330 eV, coarse grids and a held total spin. Energies are single points at those structures, with a free spin and the program's search for lower electronic states, in r²SCAN, r²SCAN+rVV10 and PBEsol at 570 eV, and in HSE06 and DD-PBE0 at 510 eV. (The cutoffs are smooth, and the program's warnings quote their upper ends, 10% higher.) Another method may prefer another site, spin or path than r²SCAN's. DD-PBE0 is PBE0 with 1/ε∞ of exact exchange, here 0.4. A full shell with a wide gap was tested for a magnetic state only in r²SCAN. There is no spin–orbit coupling, and no thermal or zero-point term. A cell's highest filled and lowest empty Kohn–Sham levels are given where they lie at the guest, shifted for its images, which can put them outside the gap.", "cells": "The film is modelled by 5 periodic cells, with no surface, which were chosen from 8 for a low energy and a wide gap. They were quenched from the melt, with springs to keep hot anions from pairing: 5 by the learned potential NEP89, under 1 GPa, at a median of about 9 K/ps. The learned potential PET-MAD-S 1.6 then annealed each briefly and kept whichever of 210 or more local disturbances lowered it, and r²SCAN+rVV10 relaxed it to zero stress. This record uses 2 of them.", "check_against_measurements": "This film and charge haven't been checked. In the method's main check, which it missed, singly charged ions' barriers in SiO₂ and As₂Se₃ were about a quarter too low. Six looser comparisons were from 56% too low to 31% too high, and four disputed or doubtful measurements were missed by factors of 2 to 9.", "known_errors": "Cells' barriers scatter by a median 21% of their mean. A missed chain leaves a barrier too high, and a missed site too low. Searched twice as hard from another seed, 11 barriers under 2.8 eV moved by a mean of 7% (37% at worst). Higher ones are usually too high: 11 moved by a mean of 12% (39% at worst), mostly downwards. The RPA, at r²SCAN's structures, differed from 113 full shells' barriers by a mean of 4%, and VASP's r²SCAN from 14 barriers by 1%. In cells four times as large, 9 barriers at charge +1 moved by a mean of 1.4%, and 3 other saddles weren't found again. Real films have rarer and deeper traps, and other defects, than a few small cells do.", "film_alone": {"atoms_in_a_cell": {"Mg": 22, "O": 66, "Si": 22}, "density_g_per_cm3": 2.81, "r²SCAN_permittivity_at_Γ_as_a_median_of_three_cells": {"static": 7.14, "optical": 2.53}, "gap_at_Γ_eV": {"r²SCAN": 4.49, "r²SCAN+rVV10": 4.39, "PBEsol": 3.8, "HSE06": 5.57, "DD-PBE0": 7.84}}, "definitions": "A cell's barrier is the highest top on the lowest chain of hops found that takes the guest from its lowest site to a site at least 10 Å away, and counts from the lowest site. The search, in r²SCAN, pulled the guest from the low sites in many directions, ran elastic bands between some of them, converged the saddles that mattered, and relaxed to both sides of each. The other methods were run only at the first site and r²SCAN's one or two highest tops, so they can miss their own highest. It's that atom's own barrier, with no field and no other defect. The charge is the whole cell's, and the barrier has no correction for its images. The film's strain energy is that of its atoms as they stand, with the guest taken away, over the untouched film. Its lasting change compares the last site with the first, each emptied and relaxed. Two of the film's atoms count as bonded up to 0.33 Å over their covalent radii's sum, unless both are Si, Ge, B or P and they share two or more N, O or C neighbours. A bond is listed as broken or made only if their distance also changes by over 0.5 Å, and a metal's contacts with metals, Si or Ge aren't listed.", "this_charge's_mean_energy_over_the_stablest_at_mid-gap_eV": {"r²SCAN": 0.0, "HSE06": 0.0}, "mean_barrier_eV": {"r²SCAN": 3.05, "r²SCAN+rVV10": 3.04, "PBEsol": 2.9, "HSE06": 3.03, "DD-PBE0": 3.01}, "methods_spread_percent_of_r²SCAN's": 5, "methods_agree_on_the_cells'_order": true, "rates": {"about": "log₁₀ of the rate a second of such a move, from each method's mean barrier, with an assumed prefactor of 10¹³ a second, no field, and the film and the charge unchanged. An error of 0.2 eV is 1.5 powers of ten at 400 °C.", "100 °C": {"r²SCAN": -28.2, "r²SCAN+rVV10": -28.1, "PBEsol": -26.2, "HSE06": -27.9, "DD-PBE0": -27.7, "r²SCAN's_slowest_and_fastest_cells": [-32.2, -24.3]}, "400 °C": {"r²SCAN": -9.8, "r²SCAN+rVV10": -9.8, "PBEsol": -8.7, "HSE06": -9.7, "DD-PBE0": -9.5, "r²SCAN's_slowest_and_fastest_cells": [-12.1, -7.7]}}, "by_cell": {"cell 1": {"search": "7 paths that a learned potential proposed, 351 pulls and 16 bands met 114 sites and 45 converged saddles, in 13,277 force calls, of which the last 4,174 gained little or nothing.", "barrier_eV": {"r²SCAN": 2.76, "r²SCAN+rVV10": 2.74, "PBEsol": 2.62, "HSE06": 2.81, "DD-PBE0": 2.87}, "r²SCAN": {"lowest_site": {"film's_bonds_changed": {"broken": {"Mg–O": 1}, "made": {"Mg–O": 1}}, "neighbours_Å": "O 2.20, O 2.24, O 2.35", "guest's_Bader_charge_e": 1.46, "cell's_moment_μB": 0, "film's_strain_energy_eV": 2.11, "atoms_within_3.6_Å_of_the_guest_xyz": "O 1.99 0.90 -0.25; O 0.98 -2.00 0.16; O 1.08 -0.20 2.08; O -1.28 0.69 2.25; O -1.31 -0.20 -2.57; O 0.32 2.84 0.46; Mg 0.36 -2.12 1.99; O -1.65 -2.06 1.53; Si 1.89 2.43 0.45; Si 0.06 0.47 3.17; Mg -2.87 -0.59 1.89; Mg 3.09 0.28 1.70"}, "highest_top": {"distance_from_the_lowest_site_Å": 4.3, "film's_bonds_changed_since_then": {"broken": {"Mg–O": 4}, "made": {"Mg–O": 4}}, "neighbours_Å": "O 2.14, O 2.18, O 2.21, Mg 2.63", "guest's_Bader_charge_e": 1.39, "cell's_moment_μB": 0, "lowest_empty_level": {"over_the_film's_valence_edge_eV": 3.24, "share_on_the_guest": 0.35}, "film's_strain_energy_eV": 3.14, "atoms_within_3.6_Å_of_the_guest_xyz": "O -1.75 -1.10 0.53; O 0.68 -1.46 -1.47; O -0.83 0.97 -1.81; Mg -1.10 -0.59 2.32; O -2.05 1.58 0.73; O 2.76 -0.37 -0.50; Si 2.04 -0.71 -1.88; Si 0.52 1.88 -2.16; O 0.93 2.67 -0.83; O 1.62 0.75 -2.57; Si -2.15 -2.40 -0.45; O -1.97 -2.00 -2.00; Mg -2.58 1.93 -1.26; O 0.50 -0.68 3.36; Mg -1.37 -0.54 -3.14"}, "hops": [{"top_eV": 2.76, "neighbours_at_the_top_Å": "O 2.14, O 2.18, O 2.21, Mg 2.63", "next_site_eV": 1.24, "neighbours_there_Å": "O 2.17, O 2.25, O 2.35", "guest_moves_Å": 4.2, "film's_largest_move_Å": 2.2, "lesser_sites_passed": 6}, {"top_eV": 1.54, "neighbours_at_the_top_Å": "O 2.14, O 2.57", "next_site_eV": 1.02, "neighbours_there_Å": "O 2.20, O 2.26, O 2.44", "guest_moves_Å": 1.6, "film's_largest_move_Å": 0.7}, {"top_eV": 2.21, "neighbours_at_the_top_Å": "O 2.07, O 2.54, O 2.55, O 2.55, O 2.60, O 2.63", "next_site_eV": 1.17, "neighbours_there_Å": "O 2.10, O 2.22, O 2.46", "guest_moves_Å": 3.4, "film's_largest_move_Å": 1.6, "lesser_sites_passed": 2}, {"top_eV": 2.56, "top_is": "the highest point of a pull or a band, as no saddle converged", "neighbours_at_the_top_Å": "O 2.29, O 2.41, O 2.49, O 2.63, O 2.63", "next_site_eV": 0.65, "neighbours_there_Å": "O 2.09, O 2.11, O 2.29", "guest_moves_Å": 1.3, "film's_largest_move_Å": 1.5}, {"top_eV": 1.53, "neighbours_at_the_top_Å": "O 2.10, O 2.14, O 2.28", "next_site_eV": 0.89, "neighbours_there_Å": "O 2.10, O 2.16, O 2.27", "guest_moves_Å": 0.1, "film's_largest_move_Å": 2.5, "lesser_sites_passed": 1}, {"top_eV": 2.26, "neighbours_at_the_top_Å": "O 2.15, O 2.28, O 2.46, O 2.58", "next_site_eV": 0.77, "neighbours_there_Å": "O 2.07, O 2.15, O 2.40, O 2.63, Mg 2.93", "guest_moves_Å": 3.6, "film's_largest_move_Å": 1.5, "lesser_sites_passed": 2}], "film's_bonds_changed_at_the_end": {"broken": {"Mg–O": 12}, "made": {"Mg–O": 10}}, "lasting_change_in_the_film_eV": 0.5}}, "cell 2": {"search": "17 paths that a learned potential proposed, 656 pulls (17 of them drawing together atoms of the film that had lost a bond) and 14 bands met 210 sites and 88 converged saddles, in 25,852 force calls, of which the last 7,223 gained little or nothing. It had gone on from a lower site that was found after it first ended.", "barrier_eV": {"r²SCAN": 3.35, "r²SCAN+rVV10": 3.34, "PBEsol": 3.17, "HSE06": 3.25, "DD-PBE0": 3.16}, "r²SCAN": {"lowest_site": {"film's_bonds_changed": {"broken": {"Mg–O": 22, "Si–O": 1}, "made": {"Mg–O": 21, "Si–O": 1}}, "neighbours_Å": "O 2.11, O 2.12, O 2.12", "guest's_Bader_charge_e": 1.43, "cell's_moment_μB": 0, "highest_filled_level": {"over_the_film's_valence_edge_eV": -0.18, "share_on_the_guest": 0.44}, "film's_strain_energy_eV": 3.2, "atoms_within_3.6_Å_of_the_guest_xyz": "O -0.63 0.81 1.84; O -0.88 1.56 -1.14; O -1.71 -1.17 -0.45; O -0.42 -0.68 -2.73; Si 0.74 0.71 2.74; O 1.32 -0.85 2.64; O 2.19 0.05 -2.24; Mg -2.63 0.11 -1.81; Si -1.92 -2.59 0.34; Si 0.05 2.69 -1.85; Si 0.91 0.20 -3.18; O 2.71 -1.98 0.57; Mg 2.71 -1.62 -1.34; O 1.87 1.80 2.37; O 1.46 3.10 -1.03"}, "highest_top": {"distance_from_the_lowest_site_Å": 4.3, "film's_bonds_changed_since_then": {"broken": {"Mg–O": 17, "Si–O": 1}, "made": {"Mg–O": 16, "Si–O": 1}}, "neighbours_Å": "O 2.09, O 2.11, O 2.55, O 2.62", "guest's_Bader_charge_e": 1.51, "cell's_moment_μB": 0, "highest_filled_level": {"over_the_film's_valence_edge_eV": -0.42, "share_on_the_guest": 0.36}, "film's_strain_energy_eV": 4.14, "atoms_within_3.6_Å_of_the_guest_xyz": "O 0.91 1.86 -0.25; O 1.64 -0.64 1.17; O 2.12 -0.34 -1.38; O -0.05 0.52 -2.56; O -1.49 1.53 1.62; O -2.16 1.32 -0.99; O -1.63 -1.85 -1.17; Mg 2.71 0.75 0.30; Si -2.37 -1.76 0.29; Si -2.70 1.22 0.53; Si 1.54 0.41 -2.71; Mg -1.99 -0.16 -2.54; O -3.16 -0.36 0.74; O -1.63 -2.32 1.62; Mg -0.94 2.39 -2.36; Si 1.96 2.75 -1.13"}, "hops": [{"top_eV": 2.38, "neighbours_at_the_top_Å": "O 2.05, O 2.20, O 2.26", "next_site_eV": 0.5, "neighbours_there_Å": "O 2.18, O 2.19, O 2.37", "guest_moves_Å": 2.8, "film's_largest_move_Å": 4.8, "lesser_sites_passed": 8}, {"top_eV": 1.71, "neighbours_at_the_top_Å": "O 2.07, O 2.59", "next_site_eV": 1.06, "neighbours_there_Å": "O 2.09, O 2.46, O 2.62", "guest_moves_Å": 3.1, "film's_largest_move_Å": 0.9}, {"top_eV": 3.1, "neighbours_at_the_top_Å": "O 2.10, O 2.36, O 2.47", "next_site_eV": 2.53, "neighbours_there_Å": "O 2.10, O 2.10, O 2.59, O 2.64", "guest_moves_Å": 3.3, "film's_largest_move_Å": 2.9, "lesser_sites_passed": 3}, {"top_eV": 3.35, "neighbours_at_the_top_Å": "O 2.09, O 2.11, O 2.55, O 2.62", "next_site_eV": 2.34, "neighbours_there_Å": "O 2.11, O 2.14, O 2.23, O 2.59", "guest_moves_Å": 0.7, "film's_largest_move_Å": 2.9}, {"top_eV": 3.28, "neighbours_at_the_top_Å": "O 2.09, O 2.13, O 2.19, O 2.64, Mg 2.73", "next_site_eV": 1.97, "neighbours_there_Å": "O 2.14, O 2.28, O 2.35, O 2.39, O 2.56, Mg 3.06", "guest_moves_Å": 3.9, "film's_largest_move_Å": 2.5, "lesser_sites_passed": 3}, {"top_eV": 2.54, "neighbours_at_the_top_Å": "O 2.10, O 2.18, O 2.34", "next_site_eV": 0.95, "neighbours_there_Å": "O 2.06, O 2.31, O 2.33", "guest_moves_Å": 2.8, "film's_largest_move_Å": 0.4}], "film's_bonds_changed_at_the_end": {"broken": {"Mg–O": 20, "Si–O": 1}, "made": {"Mg–O": 20, "Si–O": 1}}, "lasting_change_in_the_film_eV": -0.72}}}, "run_times": ["further relaxations at one charge, in r²SCAN at the searches' cutoff, in our DFT code, 2 runs (111 atoms): 52 to 53 s each on one H100.", "a stretch of the search for hops, in r²SCAN at the searches' cutoff, in our DFT code, 6 runs (111 atoms): 254 to 1,209 s each on one H100.", "searches for saddles and their ends with a learned potential, and not DFT, 6 runs (111 atoms): 258 to 540 s each on one shared H100.", "saddles from proposed paths, in r²SCAN at the searches' cutoff, in our DFT code, 3 runs (111 atoms): 97 to 195 s each on one H100.", "bands that could complete a lower chain, in r²SCAN at the searches' cutoff, in our DFT code (111 atoms): 33 s on one H100.", "single points in r²SCAN, with the search for lower states, in our DFT code, 9 runs (110 to 111 atoms): 91 to 359 s each on 8 vCPUs (AMD EPYC 9755).", "single points in r²SCAN, then r²SCAN+rVV10, then PBEsol, with the search for lower states, in our DFT code, 6 runs (111 atoms): 78 to 137 s each on 8 vCPUs (AMD EPYC 9755).", "single points in HSE06, then DD-PBE0, with the search for lower states, in our DFT code, 6 runs (111 atoms): 14 to 18 s each on one H100.", "relaxations of the film with the guest taken out, in r²SCAN at the searches' cutoff, in our DFT code, 3 runs (110 atoms): 163 to 353 s each on 4 vCPUs (AMD EPYC 9755)."]}